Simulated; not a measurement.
{"material": "Ccce AuSn₄(010) on Fm-3m YSe(100)", "family": "joints between two conductors", "design": {"substrate": "YSe", "film": "AuSn4", "fit": 1}, "method": "One abrupt interface between two stoichiometric slabs in vacuum, at 0 K, with the film strained to the substrate. Indices are on the axes of each space group's standard setting. Each crystal was relaxed beforehand in r²SCAN+rVV10 in VASP. The learned potential PET-MAD ranked its faces and endings, and with D3 chose the arrangement, and but for magnetic metals and some other magnets set the film's thinning and inner displacements and each slab's far face, which DFT holds as they are. r²SCAN+rVV10 in our DFT code (PAW, 480 eV, dipole correction) relaxed up to 6 Å on each side of the interface, and the same atoms of each slab alone, for up to three pairs of endings. The values are those of the pair with the highest work of separation less the cost of its two cuts, which is the potential's less what the bare slabs gain in DFT.", "check_against_measurements": {"summary": "The works were compared with published values for 30 pairs. The 6 pairs of solid elements, whose values rest on estimated surface energies, were 0.27 J/m² off (root mean square), but the 24 of a metal on a carbide, nitride or boride, mostly measured as liquid drops and then raised by 28% (the median by which the solid metals' calculated surface energies exceed their liquids' measured surface tensions), were 1.3 J/m² too high on average, and their differences hardly beat predicting none (1.15 against 1.26 J/m²). The work functions of 41 faces, nearly all of elements, were 0.31 eV off, and 0.11 eV too low on average. Works between other compounds, and the distance, are unchecked. About a fifth of the library was added after this comparison: most of its magnets, ordered alloys and semimetals, every crystal of over 24 atoms, and those with Pr, Nd or a noble gas.", "properties": {"work of separation": {"bar": "missed, with an error in a change of 1.18 J/m², against a bar of 0.45 and 1.44 for predicting no change", "least_change_taken_as_resolved": "1.45 J/m²"}, "contact potential": {"bar": "missed, with an error in a change of 0.41 eV, against a bar of 0.30 and 0.82 for predicting no change", "least_change_taken_as_resolved": "0.45 eV"}}}, "warnings": ["Nothing tests how far the two crystals would react in time, or whether this interface could be grown. Other faces, endings or oxygen contents can give very different values."], "caution": "Some of these results are doubtful; see the notes after them.", "substrate": {"formula": "YSe", "space_group": "Fm-3m", "lattice_lengths_A": [5.742, 5.742, 5.742], "face": "(100)", "cells_in_the_ending": 1, "outer_planes_before_relaxing": "YSe, YSe at 2.9 Å", "on_the_relaxed_bare_face": "each element's outermost atom lies at a depth of 0.0 Å for Se and 0.5 Å for Y", "bare_work_function_eV": 2.72}, "film": {"formula": "AuSn4", "space_group": "Ccce", "lattice_lengths_A": [6.533, 11.803, 6.516], "face": "(010)", "cells_in_the_ending": 1, "outer_planes_before_relaxing": "Au, Sn₄ at 1.5 Å (the cut goes through a plane of Au₂, and leaves it partly filled, with Au)", "on_the_relaxed_bare_face": "each element's outermost atom lies at a depth of 0.0 Å for Au and 0.5 Å for Sn", "note": "The lattice lengths are the unstrained crystal's, and the bare levels the strained film's.", "bare_work_function_eV": 4.25}, "fit": "2 cells of AuSn₄(010) on 5 of YSe(100), with [10-1] along [01-3], in 82.4 Å² and 90 atoms; the film is strained by −1.5% and −1.7% in the plane and +1.9% along its normal", "values": {"work_of_separation_J_per_m2": 1.36, "shortest_distance_across_A": 3.06, "contact_potential_eV": 1.53}, "standard_errors": {}, "definitions": {"work_of_separation_J_per_m2": "The energy to part the interface into two relaxed slabs, with the film still strained.", "shortest_distance_across_A": "The shortest distance between an atom of the substrate and one of the film.", "contact_potential_eV": "The film's work function less the substrate's, on the bare faces that join."}, "search": ["the learned potential PET-MAD, with D3's dispersion, relaxed 32 placings, and has a work of separation of 1.43 J/m² for this one", "YSe ends, before relaxing and in one cell of its face, in YSe, YSe at 2.9 Å", "AuSn₄ ends, before relaxing and in one cell of its face, in Au, Sn₄ at 1.5 Å (the cut goes through a plane of Au₂, and leaves it partly filled, with Au)"], "other_endings": [], "bonding": "shortest distance across 3.06 Å (Au–Y, the film's atom first); contacts within 1.17 times their covalent radii and 0.7 Å of both atoms' shortest: Au–Y 4.9 per nm² at 3.06 Å, Sn–Y 19.4 per nm² at 3.20–3.44 Å", "structure": {"cell_A": [[4.06, 8.12, 0.0], [-8.12, 4.06, 0.0], [0.0, 0.0, 38.4]], "symbols": "Y Se Y Se Y Se Y Se Y Se Y Se Y Se Y Se Y Se Y Se Y Se Y Se Y Se Y Se Y Se Y Se Y Se Y Se Y Se Y Se Y Se Y Se Y Se Y Se Y Se Au Sn Sn Sn Sn Sn Sn Sn Sn Au Au Sn Sn Sn Sn Sn Sn Sn Sn Au Au Sn Sn Sn Sn Sn Sn Sn Sn Au Au Sn Sn Sn Sn Sn Sn Sn Sn Au", "substrate_atoms": 50, "positions_from_the_learned_potential_A": [[-4.06, 4.06, 7.44], [-2.03, 6.09, 7.04], [-2.03, 6.08, 10.01], [-4.06, 4.06, 10.16], [-4.06, 4.06, 12.95], [-2.03, 6.09, 12.95], [-2.04, 6.09, 15.77], [-4.07, 4.06, 15.91], [-4.07, 4.07, 19.43], [-2.06, 6.09, 18.59], [-4.06, 8.12, 7.44], [-2.03, 10.15, 7.04], [-2.03, 10.14, 10.01], [-4.06, 8.12, 10.16], [-4.06, 8.12, 12.95], [-2.03, 10.15, 12.95], [-2.03, 10.15, 15.78], [-4.06, 8.13, 15.89], [-4.07, 8.12, 19.52], [-2.03, 10.13, 18.59], [-4.06, 12.18, 7.44], [-6.09, 6.09, 7.04], [-6.09, 6.08, 10.01], [-4.06, 12.18, 10.16], [0.0, 0.0, 12.95], [-6.09, 6.09, 12.95], [-6.09, 6.1, 15.77], [0.0, 0.01, 15.91], [4.06, 8.12, 19.43], [-6.1, 6.11, 18.59], [-0.0, 4.06, 7.44], [2.03, 6.09, 7.04], [2.03, 6.08, 10.01], [-0.0, 4.06, 10.16], [-0.0, 4.06, 12.95], [2.03, 6.09, 12.95], [2.03, 6.09, 15.77], [-0.01, 4.07, 15.92], [0.0, 4.06, 19.4], [2.05, 6.1, 18.59], [-0.0, 8.12, 7.44], [-2.03, 2.03, 7.04], [-2.03, 2.02, 10.01], [-0.0, 8.12, 10.16], [0.0, 8.12, 12.95], [-2.03, 2.03, 12.95], [-2.03, 2.03, 15.79], [-0.0, 8.12, 15.92], [-0.02, 8.13, 19.41], [-2.03, 2.03, 18.62], [-2.03, 2.02, 31.36], [0.23, 0.87, 30.77], [-4.3, 3.18, 30.79], [-2.91, 10.39, 30.81], [-5.23, 5.83, 30.84], [-0.68, 1.36, 27.98], [-3.39, 2.71, 27.99], [-2.71, 10.83, 27.92], [-5.41, 5.43, 27.93], [-3.05, 5.07, 26.38], [-1.02, 9.13, 26.37], [-3.43, 9.49, 24.79], [-4.69, 6.76, 24.78], [-7.43, 4.8, 24.71], [-4.76, 3.32, 24.72], [-3.9, 10.21, 21.99], [-4.22, 6.04, 21.99], [0.08, 1.92, 22.0], [-4.15, 2.15, 22.0], [-6.09, 4.06, 21.72], [-4.06, 8.11, 31.36], [-1.8, 6.96, 30.77], [1.79, 5.21, 30.79], [-0.88, 4.3, 30.81], [0.86, 7.86, 30.84], [-2.71, 7.45, 27.98], [-5.42, 8.8, 27.99], [-0.68, 4.74, 27.92], [0.68, 7.46, 27.93], [3.04, 7.1, 26.38], [1.01, 3.04, 26.37], [-1.41, 3.41, 24.75], [1.41, 8.79, 24.75], [-1.34, 6.83, 24.72], [1.33, 5.36, 24.71], [-1.92, 4.16, 21.96], [1.92, 8.02, 21.96], [-1.94, 7.96, 22.01], [1.94, 4.22, 22.01], [-0.0, 6.09, 21.67]], "relaxed_positions_A": [[-4.06, 4.06, 7.44], [-2.03, 6.09, 7.04], [-2.03, 6.08, 10.01], [-4.06, 4.06, 10.16], [-4.06, 4.06, 12.95], [-2.03, 6.09, 12.95], [-2.04, 6.09, 15.83], [-4.06, 4.06, 15.92], [-4.07, 4.06, 19.36], [-2.06, 6.11, 18.63], [-4.06, 8.12, 7.44], [-2.03, 10.15, 7.04], [-2.03, 10.14, 10.01], [-4.06, 8.12, 10.16], [-4.06, 8.12, 12.95], [-2.03, 10.15, 12.95], [-2.03, 10.15, 15.83], [-4.06, 8.12, 15.89], [-4.06, 8.12, 19.57], [-2.04, 10.12, 18.63], [-4.06, 12.18, 7.44], [-6.09, 6.09, 7.04], [-6.09, 6.08, 10.01], [-4.06, 12.18, 10.16], [0.0, 0.0, 12.95], [-6.09, 6.09, 12.95], [-6.09, 6.09, 15.83], [0.0, 0.0, 15.92], [4.07, 8.12, 19.36], [-6.09, 6.12, 18.63], [-0.0, 4.06, 7.44], [2.03, 6.09, 7.04], [2.03, 6.08, 10.01], [-0.0, 4.06, 10.16], [0.0, 4.06, 12.95], [2.03, 6.09, 12.95], [2.03, 6.09, 15.83], [-0.0, 4.06, 15.92], [-0.01, 4.07, 19.33], [2.05, 6.08, 18.63], [-0.0, 8.12, 7.44], [-2.03, 2.03, 7.04], [-2.03, 2.02, 10.01], [-0.0, 8.12, 10.16], [0.0, 8.12, 12.95], [-2.03, 2.03, 12.95], [-2.03, 2.03, 15.84], [0.0, 8.12, 15.92], [0.0, 8.12, 19.33], [-2.03, 2.03, 18.65], [-2.03, 2.03, 31.35], [0.23, 0.87, 30.76], [-4.3, 3.18, 30.78], [-2.9, 10.4, 30.8], [-5.22, 5.83, 30.83], [-0.68, 1.37, 27.97], [-3.38, 2.71, 27.98], [-2.71, 10.83, 27.91], [-5.41, 5.43, 27.92], [-3.05, 5.08, 26.37], [-1.02, 9.14, 26.36], [-3.43, 9.49, 24.78], [-4.69, 6.76, 24.78], [-7.44, 4.8, 24.75], [-4.74, 3.33, 24.75], [-3.92, 10.25, 21.97], [-4.21, 6.0, 21.98], [0.09, 1.89, 22.0], [-4.16, 2.17, 22.0], [-6.09, 4.06, 21.65], [-4.06, 8.12, 31.35], [-1.8, 6.96, 30.76], [1.79, 5.21, 30.78], [-0.87, 4.31, 30.8], [0.87, 7.86, 30.83], [-2.71, 7.46, 27.97], [-5.41, 8.8, 27.98], [-0.68, 4.74, 27.91], [0.68, 7.46, 27.92], [3.04, 7.11, 26.37], [1.01, 3.05, 26.36], [-1.4, 3.41, 24.74], [1.4, 8.78, 24.75], [-1.33, 6.83, 24.76], [1.33, 5.36, 24.76], [-1.91, 4.16, 21.9], [1.9, 8.03, 21.91], [-1.94, 7.97, 22.04], [1.93, 4.22, 22.04], [-0.0, 6.09, 21.63]], "largest_force_eV_per_A": 0.033}, "notes_on_the_results": {"warnings": ["The joined cell has rearranged, moving an atom of Au in AuSn₄ by 1.3 Å, and another search could end elsewhere."]}, "run_times": ["structure search with the learned potential PET-MAD and D3 (90 atoms): 165 s on 16 vCPUs (AMD EPYC).", "r²SCAN+rVV10 relaxation of a slab in our DFT code, 3 runs (40 to 90 atoms): 79 to 188 s each on 16 vCPUs (Intel Xeon).", "r²SCAN+rVV10 single point of a slab in our DFT code, 3 runs (40 to 90 atoms): 54 to 369 s each on 16 vCPUs (Intel Xeon)."]}